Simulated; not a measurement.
{"formula": "Mg(VO)2(PO4)2", "space_group": "P2_1/c", "property": "lattice thermal conductivity", "of": {"temperature_K": 300}, "method": {"name": "the phonons' Boltzmann equation with three-phonon, four-phonon and isotope scattering but none by spins, and wave-like tunnelling between branches, on forces from r²SCAN+U", "program": "The DFT code, phono3py 4.13 and FourPhonon 1.3, with our own scripts for the force constants", "known_error": "In our test of r²SCAN near 300 K on 44 crystals that are bonded in three dimensions, it lay typically 13% above single crystals' measured values and 50% above polycrystals', and one in ten was off by a factor of 2. None of those was a metal or a magnet, or held hydrogen."}, "notes": ["The crystal is taken as perfectly ordered, and any mixing of its elements on one kind of site, as in a solid solution, would usually lower the conductivity, and greatly if their masses differ widely.", "The conductivity is a mean over directions, for the perfect lattice as it is at 0 K, whether or not that survives to this temperature.", "The force constants were fitted to the forces in 70 randomly displaced supercells, with Born charges found by perturbation theory with PBEsol+U, on the crystal as relaxed in that, with a U of 2.4 eV on V.", "The forces are those of the antiferromagnetic state that was calculated, at 0 K. Heat that the spins carry is left out, and so is their scattering of phonons. That scattering would lower the lattice's part, above all where the spins are disordered. In our test at 300 K, MnF₂, MnO and MnTe, and NiO and Fe₂O₃ with a U, came out at 0.7 to 1.4 times their measured conductivities, but Cr₂O₃ at 3.4 times.", "The strongest bonds set the cubic forces' share, which says little of a loosely held atom.", "The carriers' medians are weighted by the heat that each mode carries, and that of the free path needn't be the product of the other two. These medians follow whichever modes still carry the heat, so more scattering can raise them.", "Branches are counted from the lowest at each wavevector.", "The phonons' mesh has 175 wavevectors, and a listed mode's share of the heat is that of all its equivalent wavevectors together. The modes nearest Γ also stand for the longer waves that the mesh misses, so their shares, and those of the lowest frequencies, depend on the mesh.", "Tunnelling between branches is in the conductivity, and is left out of the shares of the heat and of the medians.", "An element's sites are numbered in the order in which the structure lists them.", "The heat capacity and the diffusivity too are the vibrations' alone.", "Wavevectors q are in the reciprocal axes of the conventional cell.", "The remaining notes are on the crystal's structure and ground state.", "r²SCAN+U can choose the wrong magnetic order, or give one to a crystal that really has none.", "A U can give moments to a compound with one d electron that really has none, as it does the metal SrVO₃, and VO₂, whose ions really pair."], "structure": {"cell": {"a": 6.326, "b": 7.325, "c": 7.367, "beta": 90.28}, "sites": [["Mg", "2a", 0, 0, 0], ["V", "4e", 0.2588, 0.2197, 0.6702], ["P", "4e", 0.2503, 0.6211, 0.8741], ["O", "4e", 0.0582, 0.7489, 0.382], ["O", "4e", 0.2208, 0.0051, 0.2073], ["O", "4e", 0.2318, 0.1621, 0.8857], ["O", "4e", 0.2621, 0.508, 0.0471], ["O", "4e", 0.4438, 0.744, 0.8542]], "relaxed_in": "r²SCAN+U (U = 1 eV on V)", "starting_structure": "a guess, made by putting other elements into another crystal's structure, and relaxing or resizing it with learned potentials"}, "values": {"conductivity_W_per_m_K": 5.9, "conductivity_by_axis_W_per_m_K": {"a": 7.9, "b": 5.3, "c": 4.6}, "isotopically_pure_conductivity_W_per_m_K": 5.9, "conductivity_in_100_nm_grains_W_per_m_K": 4.0, "conductivity_by_axis_within_one_100_nm_grain_W_per_m_K": {"a": 5.0, "b": 3.7, "c": 3.4}, "frequency_below_which_heat_is_carried_in_100_nm_grains_cm-1": {"50%": 91, "90%": 281}, "percent_of_heat_by_the_lowest_three_branches_in_100_nm_grains": 61, "lattice_thermal_diffusivity_mm2_per_s": 2.5, "isochoric_heat_capacity_MJ_per_m3_K": 2.38, "heat_carriers": {"median_free_path_nm": 33, "median_speed_km_per_s": 3.8, "median_lifetime_ps": 8.3, "percent_of_heat_capacity_that_carries_half_the_heat": 0.6}, "frequency_below_which_heat_is_carried_cm-1": {"50%": 75, "90%": 224}, "percent_of_heat_by_frequency_cm-1": {"0 to 50": 25, "50 to 100": 45, "100 to 150": 10, "150 to 200": 8, "200 to 250": 4, "250 to 300": 2, "300 to 350": 1, "over 350": 5}, "percent_of_heat_by_branch": {"1": 22, "2": 33, "3": 18, "4": 2, "5": 1, "6": 1, "7 to 90": 22}, "modes_that_carry_the_most_heat": [{"branch": 2, "at": "q = (1/7, 0, 0)", "equivalent_wavevectors": 2, "frequency_cm-1": 34, "speed_km_per_s": 4.5, "lifetime_ps": 81, "percent_of_heat": 6.4}, {"branch": 3, "at": "q = (1/7, 0, 0)", "equivalent_wavevectors": 2, "frequency_cm-1": 67, "speed_km_per_s": 8.3, "lifetime_ps": 17, "percent_of_heat": 4.6}, {"branch": 1, "at": "q = (0, 0, 1/5)", "equivalent_wavevectors": 2, "frequency_cm-1": 36, "speed_km_per_s": 4.2, "lifetime_ps": 43, "percent_of_heat": 3.7}, {"branch": 2, "at": "q = (0, 1/5, 0)", "equivalent_wavevectors": 2, "frequency_cm-1": 41, "speed_km_per_s": 4.4, "lifetime_ps": 34, "percent_of_heat": 3.4}, {"branch": 2, "at": "q = (0, 1/5, 1/5)", "equivalent_wavevectors": 4, "frequency_cm-1": 51, "speed_km_per_s": 4.0, "lifetime_ps": 24, "percent_of_heat": 3.2}, {"branch": 3, "at": "q = (1/7, 1/5, 0)", "equivalent_wavevectors": 4, "frequency_cm-1": 88, "speed_km_per_s": 6.6, "lifetime_ps": 8.9, "percent_of_heat": 3.1}, {"branch": 1, "at": "q = (1/7, 0, 0)", "equivalent_wavevectors": 2, "frequency_cm-1": 28, "speed_km_per_s": 3.7, "lifetime_ps": 56, "percent_of_heat": 3.1}, {"branch": 2, "at": "q = (1/7, 1/5, 0)", "equivalent_wavevectors": 4, "frequency_cm-1": 53, "speed_km_per_s": 4.3, "lifetime_ps": 16, "percent_of_heat": 2.4}], "heat_capacity_weighted_anharmonic_linewidth_percent_of_frequency": 1.6, "cubic_forces_at_classical_thermal_displacements_percent_of_harmonic": 14, "four_phonon_percent_of_heat_carrying_phonons_scattering": 7, "tunnelling_percent_of_conductivity": 9}, "ground_state": {"method": "r²SCAN+U", "program": "dft", "energy_above_hull_meV_per_atom": 0, "magnetic_order": "antiferromagnetic"}, "notes_on_the_results": {"notes": ["The conductivity would be 8% higher without four-phonon scattering, and unchanged in the relaxation-time approximation.", "Our own correction for the longest sound waves, which phono3py's mesh samples poorly, gives 17% of the conductivity.", "The grains' walls are taken to scatter every phonon. The conductivity in grains includes 0.52 W/(m K) of tunnelling, which was calculated again with the walls' scattering added to the modes' widths. The values by axis within one grain include tunnelling.", "Tunnelling isn't calculated again for the mean values without four-phonon scattering and with one isotope of each element, but is held at 0.51 W/(m K).", "By the fitted force constants, the lowest optical mode at Γ is 108 cm⁻¹, with 94% of its kinetic energy on O (50% on O4 and 20% on O5); and the lowest mode of the waves that double the cell, at q = (1/2, 0, 0), is 77 cm⁻¹, moving the atoms mostly along c, with 46% of its kinetic energy on O (13% on O2 and 12% on O4), 30% on V and 15% on P. A mode can be low because its atoms are heavy, so these shares needn't show which atom is held most loosely.", "A separate calculation of its harmonic spectrum, by frozen waves, found no imaginary mode at its own wavevectors."]}, "run_times": {"this_property": ["Drawing of randomly displaced supercells: 3 s on 4 vCPUs (AMD EPYC).", "r²SCAN+U single point, 74 runs (spin-polarised): from 30 s (90 atoms, 6 k-points) to 8.6 min (150 atoms, 12 k-points) on 16 vCPUs, summing to 1.8 h.", "PBEsol+U single point, 2 runs (30 atoms, 36 k-points, spin-polarised): 28 to 57 s each on 4 vCPUs (Intel Xeon).", "PBEsol+U single point (30 atoms, 108 k-points, spin-polarised): 29 s on 16 vCPUs (AMD EPYC).", "PBEsol+U search for the lowest filling of the orbitals (30 atoms, 8 k-points, spin-polarised, light settings): 32 s on 4 vCPUs (Intel Xeon).", "PBEsol+U relaxation (30 atoms, 36 k-points, spin-polarised, 6 steps): 23 s on 16 vCPUs (AMD EPYC).", "PBEsol+U single point with band energies, 3 runs (30 atoms, 108 k-points, spin-polarised): from 40 s (bands at 51 k-points) to 59 s (bands at 15 k-points) on 16 vCPUs, summing to 2.6 min.", "PBEsol+U DFPT permittivity and Born charges with their ground state (30 atoms, 48 k-points, further k-points of its own for the field's response, spin-polarised): 79 s on 16 vCPUs (AMD EPYC).", "phono3py and FourPhonon, phonon Boltzmann transport with three-phonon scattering and randomly sampled four-phonon processes, after a fit of force constants to given forces (30 atoms, 175 three-phonon q-points): 12 min on 16 vCPUs (AMD EPYC).", "Together these used 33 vCPU-hours."]}}